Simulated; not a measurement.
{"formula": "Sc3IrSi3", "space_group": "C2/m", "property": "Bader charges", "method": {"name": "r²SCAN, with Bader's analysis of the density", "program": "our DFT code", "known_error": "In our tests on over 100 crystals, our DFT code's and VASP's mean charges of an element differed by 0.01 e in the median, and by about 0.3 e at most, in perchlorates, where our DFT code's match a calculation with all the electrons."}, "notes": ["Sites are numbered by element in the order of the structure's list, and are given only where an element's atoms differ by 0.05 e or more.", "A Bader charge is not an oxidation state: in a salt it's usually smaller, and in an alloy it also counts how the atoms share the space.", "Our own script averages the atoms' charges, and gives any maximum of the density on a bond between two like atoms of a non-metal or metalloid to those atoms.", "Electrons between the atoms, as in an electride, count as an atom's unless the density has a maximum there.", "The values leave out spin–orbit coupling."], "caution": "The crystal's structure or ground state is in some doubt; see the notes after the results.", "structure": {"cell": {"a": 10.038, "b": 4.038, "c": 12.824, "beta": 110.59}, "sites": [["Sc", "4i", 0.0187, 0, 0.3735], ["Sc", "4i", 0.1011, 0, 0.9213], ["Sc", "4i", 0.239, 0, 0.2258], ["Ir", "4i", 0.2549, 0, 0.5883], ["Si", "4i", 0.373, 0, 0.4531], ["Si", "4i", 0.3827, 0, 0.9257], ["Si", "4i", 0.4614, 0, 0.7644]], "relaxed_in": "r²SCAN", "starting_structure": "a calculated one from the Alexandria database"}, "values": {"mean_charges_e": {"Sc": 1.52, "Ir": -2.12, "Si": -0.82}, "charges_of_unlike_sites_e": {"Sc1": 1.58, "Sc2": 1.47, "Sc3": 1.53, "Si1": 0.35, "Si2": -1.54, "Si3": -1.25}, "mean_basin_volumes_Å3": {"Sc": 11.5, "Ir": 24.2, "Si": 21.0}}, "ground_state": {"method": "r²SCAN", "program": "our DFT code", "energy_above_hull_meV_per_atom": 37, "magnetic_order": "none"}, "notes_on_the_results": {"notes": ["The remaining notes are on the crystal's structure and ground state.", "The crystal lies 37 meV per atom above another structure of this formula, one from the Materials Project in space group Pnma."]}, "run_times": {"this_property": ["Our DFT code, r²SCAN single point with Bader charges (14 atoms, 441 k-points): 17 s on 16 vCPUs (AMD EPYC)."]}}